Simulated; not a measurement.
{"formula": "La3Ge", "space_group": "P4_2/n", "property": "surface energy and work function", "of": {"face": "(0 0 1)", "terminations": ["La, with Ge (out of LaGe) at 0.31 Å and 2 La at 1.57 Å beneath it as cut", "La (out of LaGe), with Ge at 0.36 Å beneath it as cut"]}, "method": {"name": "r²SCAN on a slab", "program": "dft", "known_error": "In our r²SCAN tests on four faces of Fe and Ni, work functions were 0.25 to 1.0 eV too low, and Fe's mean surface energy matched measurement; other magnets' are untested."}, "notes": ["The slab was started in the crystal's magnetic order, and no other was tried at the face.", "The surface stress is rough: in our test on one face of a metal, it went from 0.8 to 1.9 N/m with the mesh and the thickness.", "The cut isn't flat, but goes round some atoms.", "The cut breaks 21.9 La–La (3.53 to 4.17 Å) and 9.7 La–Ge (3.23 to 3.33 Å) bonds per nm², for the two new faces together.", "The slab's two sides differ, so its energy and stress are their means, and any pair of numbers is in the order of the terminations.", "The slab is bare and stoichiometric. A learned potential (PET-OMat) chose its cut and starting positions, from which r²SCAN relaxed it, with its middle held. A reconstruction may have been missed, and no other thickness was tried.", "The remaining notes are on the crystal's structure and ground state.", "r²SCAN can give a metal moments that are too large, or that the real one lacks, and can choose the wrong order."], "caution": "The crystal's structure or ground state is in some doubt; see the notes after the results.", "values": {"mean_surface_energy_J_per_m2": 0.82, "work_function_eV": [2.9, 2.89], "mean_tensile_surface_stress_averaged_over_directions_N_per_m": 0.7, "outer_atoms_move_out_from_slab_middle_A": [{"La": -0.13}, {"La": -0.16}]}, "structure": {"origin_choice": 2, "cell": {"a": 12.829, "c": 6.288}, "sites": [["La", "8g", 0.0276, 0.5714, 0.24], ["La", "8g", 0.1106, 0.2206, 0.0225], ["La", "8g", 0.1385, 0.6657, 0.7214], ["Ge", "8g", 0.0466, 0.2072, 0.5308]], "relaxed_in": "r²SCAN", "starting_structure": "a calculated one from the Open Quantum Materials Database", "slab": {"atoms": 64, "thickness_A": 12.6, "surface_cell": {"a": 12.82, "b": 12.84, "gamma": 90.2}}}, "ground_state": {"method": "r²SCAN", "program": "dft", "energy_above_hull_meV_per_atom": 11, "magnetic_order": "ferrimagnetic"}, "notes_on_the_results": {"notes": ["Another cut of this face gives 0.87 J/m², as the mean of its two sides.", "The remaining notes are on the crystal's structure and ground state.", "In its magnetic order, a distortion shifts atoms by up to 0.08 Å, which is averaged out in the structure that is given."]}, "run_times": {"this_property": ["The learned potential PET-OMat, first guess at the structure, which DFT may not use (32 atoms): 7 s on 4 vCPUs (Intel Xeon).", "The learned potential PET-OMat, screening and relaxations of candidate slabs, 3 runs (at most 96 atoms): from 89 s (1 face) to 4.8 min (12 faces) on 16 vCPUs (AMD EPYC), summing to 8.3 min.", "r²SCAN relaxation in a fixed cell, with its SCF unconverged, 3 runs (64 atoms, 12 k-points, spin-polarised, cell with vacuum): 4.0 to 5.5 h each on 16 vCPUs (AMD EPYC), summing to 15 h.", "r²SCAN relaxation in a fixed cell, out of memory, 2 runs (64 atoms, 12 k-points, spin-polarised, cell with vacuum): 6 s each on 32 vCPUs (AMD EPYC).", "r²SCAN relaxation in a fixed cell, unfinished (64 atoms, 12 k-points, spin-polarised, cell with vacuum): 5.0 h on 16 vCPUs (AMD EPYC).", "r²SCAN relaxation in a fixed cell, 4 runs (spin-polarised, cell with vacuum): from 6.7 min (32 atoms, 18 k-points, 7 steps) to 52 min (64 atoms, 9 k-points, 9 steps) on 16 vCPUs (AMD EPYC), summing to 98 min.", "r²SCAN single point, 6 runs (spin-polarised): from 9.8 min (32 atoms, 45 k-points, cell with vacuum) to 40 min (64 atoms, 25 k-points, cell with vacuum) on 16 vCPUs (AMD EPYC), summing to 2.2 h.", "Together these used 384 vCPU-hours.", "These runs were for 6 cuts of its faces together."]}}